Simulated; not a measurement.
{"series": "The Σ5 (310)[001] symmetric tilt boundary in rutile crystals", "what_changes": "the crystal", "about": "These values are gathered from the members' own records, and the series may have further members that aren't given here. A pair of members is compared in the methods that have both. The methods disagree on it if two put it in opposite orders, each by more than any stated margin, and it's otherwise too close to tell if one is within that margin. Signs are counted likewise. A percentage is null where the mean size is within the margin. Agreement between methods doesn't show that they're right.", "quantities": [{"quantity": "the boundary's energy, in J/m²", "methods_and_checks": [{"for": ["SnO2"], "about": "DFT at 0 K in the DFT code, on the lowest form that a search with potentials found, but for any that was set aside. r²SCAN relaxed it, and HSE06 and PBEsol are single points, scaled to their own bulk volumes. The boundary has the crystal's own composition. The parted faces keep the boundary's repeat, with no larger reconstruction, and may keep part of the boundary. A larger repeat or a further search may find a weaker cut. Too few measurements could be compared to pass or fail our energies of oxides' boundaries. The mean error of r²SCAN was 0.83 J/m² for 2 loosely measured polycrystals, MgO and Al₂O₃ (45% of their size). Two or three ordered boundaries stood for each."}, {"for": ["TiO2"], "about": "DFT at 0 K in the DFT code, on the lowest form that a search with potentials found, but for any that was set aside. r²SCAN relaxed it, and HSE06 and PBEsol are single points, scaled to their own bulk volumes. The boundary has the crystal's own composition. The parted faces keep the boundary's repeat, or a small multiple of it, with no larger reconstruction, and may keep part of the boundary. A larger repeat or a further search may find a weaker cut. Too few measurements could be compared to pass or fail our energies of oxides' boundaries. The mean error of r²SCAN was 0.83 J/m² for 2 loosely measured polycrystals, MgO and Al₂O₃ (45% of their size). Two or three ordered boundaries stood for each."}], "members": [{"member": "SnO2", "r²SCAN": 1.164, "HSE06": 1.179, "PBEsol": 1.016}, {"member": "TiO2", "note": "In our r²SCAN runs a stack of (101) twins, which is the α-PbO₂ structure, lies below rutile, so a boundary can gain by growing it.", "r²SCAN": 0.984, "HSE06": 0.985, "PBEsol": 0.902}], "agreement": {"margin": 0.02, "all methods": {"on_each_member's_sign": {"agree": 2, "disagree": 0}, "on_each_pair's_order": {"agree": 1, "disagree": 0}}, "HSE06 against r²SCAN": {"on_each_member's_sign": {"agree": 2, "disagree": 0}, "on_each_pair's_order": {"agree": 1, "disagree": 0}, "mean_difference": 0.008, "mean_absolute_difference_as_percent_of_the_mean_size": 0.7, "mean_absolute_difference_in_changes_between_members_as_percent_of_their_mean_size": 7.8}, "PBEsol against r²SCAN": {"on_each_member's_sign": {"agree": 2, "disagree": 0}, "on_each_pair's_order": {"agree": 1, "disagree": 0}, "mean_difference": -0.115, "mean_absolute_difference_as_percent_of_the_mean_size": 10.7, "mean_absolute_difference_in_changes_between_members_as_percent_of_their_mean_size": 36.7}}}, {"quantity": "the work of separation, in J/m²", "methods_and_checks": [{"for": ["SnO2"], "about": "DFT at 0 K in the DFT code, on the lowest form that a search with potentials found, but for any that was set aside. r²SCAN relaxed it, and HSE06 and PBEsol are single points, scaled to their own bulk volumes. The boundary has the crystal's own composition. The parted faces keep the boundary's repeat, with no larger reconstruction, and may keep part of the boundary. A larger repeat or a further search may find a weaker cut. Too few measurements could be compared to pass or fail our energies of oxides' boundaries. The mean error of r²SCAN was 0.83 J/m² for 2 loosely measured polycrystals, MgO and Al₂O₃ (45% of their size). Two or three ordered boundaries stood for each."}, {"for": ["TiO2"], "about": "DFT at 0 K in the DFT code, on the lowest form that a search with potentials found, but for any that was set aside. r²SCAN relaxed it, and HSE06 and PBEsol are single points, scaled to their own bulk volumes. The boundary has the crystal's own composition. The parted faces keep the boundary's repeat, or a small multiple of it, with no larger reconstruction, and may keep part of the boundary. A larger repeat or a further search may find a weaker cut. Too few measurements could be compared to pass or fail our energies of oxides' boundaries. The mean error of r²SCAN was 0.83 J/m² for 2 loosely measured polycrystals, MgO and Al₂O₃ (45% of their size). Two or three ordered boundaries stood for each."}], "members": [{"member": "SnO2", "r²SCAN": 1.94, "HSE06": 1.65, "PBEsol": 1.68}, {"member": "TiO2", "note": "In our r²SCAN runs a stack of (101) twins, which is the α-PbO₂ structure, lies below rutile, so a boundary can gain by growing it.", "r²SCAN": 0.81, "HSE06": 0.5, "PBEsol": 0.68}], "agreement": {"margin": 0.04, "all methods": {"on_each_member's_sign": {"agree": 2, "disagree": 0}, "on_each_pair's_order": {"agree": 1, "disagree": 0}}, "HSE06 against r²SCAN": {"on_each_member's_sign": {"agree": 2, "disagree": 0}, "on_each_pair's_order": {"agree": 1, "disagree": 0}, "mean_difference": -0.3, "mean_absolute_difference_as_percent_of_the_mean_size": 21.8, "mean_absolute_difference_in_changes_between_members_as_percent_of_their_mean_size": 1.8}, "PBEsol against r²SCAN": {"on_each_member's_sign": {"agree": 2, "disagree": 0}, "on_each_pair's_order": {"agree": 1, "disagree": 0}, "mean_difference": -0.195, "mean_absolute_difference_as_percent_of_the_mean_size": 14.2, "mean_absolute_difference_in_changes_between_members_as_percent_of_their_mean_size": 11.5}}}, {"quantity": "the excess volume, in Å³/Å²", "methods_and_checks": [{"for": ["SnO2"], "about": "DFT at 0 K in the DFT code, on the lowest form that a search with potentials found, but for any that was set aside. r²SCAN relaxed it, and HSE06 and PBEsol are single points, scaled to their own bulk volumes. The boundary has the crystal's own composition. The parted faces keep the boundary's repeat, with no larger reconstruction, and may keep part of the boundary. A larger repeat or a further search may find a weaker cut. Too few measurements could be compared to pass or fail our energies of oxides' boundaries. The mean error of r²SCAN was 0.83 J/m² for 2 loosely measured polycrystals, MgO and Al₂O₃ (45% of their size). Two or three ordered boundaries stood for each."}, {"for": ["TiO2"], "about": "DFT at 0 K in the DFT code, on the lowest form that a search with potentials found, but for any that was set aside. r²SCAN relaxed it, and HSE06 and PBEsol are single points, scaled to their own bulk volumes. The boundary has the crystal's own composition. The parted faces keep the boundary's repeat, or a small multiple of it, with no larger reconstruction, and may keep part of the boundary. A larger repeat or a further search may find a weaker cut. Too few measurements could be compared to pass or fail our energies of oxides' boundaries. The mean error of r²SCAN was 0.83 J/m² for 2 loosely measured polycrystals, MgO and Al₂O₃ (45% of their size). Two or three ordered boundaries stood for each."}], "members": [{"member": "SnO2", "r²SCAN": 0.09}, {"member": "TiO2", "note": "In our r²SCAN runs a stack of (101) twins, which is the α-PbO₂ structure, lies below rutile, so a boundary can gain by growing it.", "r²SCAN": 0.21}]}]}